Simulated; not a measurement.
{"material": "amorphous W₈₀Ni₂₀", "nominal_atomic_percent": {"Ni": 20.0, "W": 80.0}, "how_its_cells_were_made": "The learned potential PET-MAD-S 1.6 cooled 6 melts of about 100 atoms (starting temperature 2800 to 3200 K) at 22 to 25 K/ps, with its pressure corrected to DFT's, to 45% of their starting temperature, and then to 300 K in a few ps. VASP, in r²SCAN at one k-point, without spin, then relaxed each glass's atoms and volume at 0 K. So fast a quench leaves more disorder than a real glass has, and the composition may really crystallise or unmix.", "cells": 6, "density": {"method": "The volume that VASP's r²SCAN gave after the learned potential's quench.", "known_error": "Against 31 measured amorphous metals it was 3% high on average, and its root-mean-square error in a change was 9%.", "g_per_cm3": 17.4}, "resistivity": {"method": "Calculated by the Kubo–Greenwood formula, in r²SCAN without spin, by our plane-wave PAW DFT code, at 500 eV on a shifted 3×3×3 mesh. The formula's delta function is broadened to a half-width of 0.1 eV at 1/e of its height. The cells' conductivities are averaged over the axes and then over the cells. The structure is VASP's relaxed one, with no thermal motion, so the temperature enters only by the Fermi function. Spin–orbit coupling, localisation beyond the cell, and a real sample's impurities, voids and surfaces are left out.", "known_error": "It narrowly missed our bar on 93 measured amorphous metals with under 40% of Mn, Fe and Co. It was about 10% low on average, and the root-mean-square error of the logarithm was 26% (32% among films), against 53% for one constant. By a split made afterwards, the 71 that are based on transition metals give 21% against 28%, with 83% of clearly different pairs in the right order, where our bar is 85%. All ten that measure over 300 µΩ cm came out at 0.4 to 0.7 of that. Only one of the 93 held nitrogen, and none was a boride or phosphide of an early transition metal.", "numerical_tests": "In tests on other cells, a 4×4×4 mesh moved seven resistivities by −2 to +7%. In PBEsol, 200 atoms moved three glasses' by about 1%, and raised a better conductor's by 19%. Our own sum on VASP's matrix elements agreed within 3% in three cells, in r²SCAN and PBEsol.", "cautions": ["Some of these results are doubtful; see the notes after them."], "at_300_k_microohm_cm": 138.0, "its_standard_error_over_the_cells": 3.0, "by_cell_microohm_cm": {"1": 143.0, "2": 141.0, "3": 143.0, "4": 134.0, "5": 144.0, "6": 125.0}, "at_other_broadenings_microohm_cm": {"0.05 eV": 138.0, "0.2 eV": 136.0, "0.4 eV": 131.0}, "notes_on_the_results": {"cautions": ["In cell 6, Bragg reflections are stronger than in most of our glasses, and such partial order can lower the resistivity.", "In cells 1, 2 and 5, the program found no broadening at which the conductivity is level at 300 K.", "Among the checked alloys that were calculated at 100 to 200 µΩ cm, one constant did as well as this method (22%), so a small difference from another such alloy may not be real."]}}, "thermal_conductivity": {"method": "The electrons' part is from the same Kubo–Greenwood sums, in r²SCAN without spin, by our plane-wave PAW DFT code. The vibrations' part is by the harmonic theory of Allen and Feldman, in r²SCAN without spin, by our plane-wave PAW DFT code. That relaxed the atoms of cells 1 and 2 again, and found the force constants by perturbation theory, at 500 eV and Γ with the levels smeared by 0.2 eV. They were interpolated to 4×4×4 wavevectors, and the theory's delta function was given a standard deviation of 0.47 meV. The structure is frozen at every temperature. Anharmonicity and the long free paths of sound waves are left out.", "known_error": "It failed our check on 17 totals from laboratories, with a root-mean-square error of the logarithm of 44%, against 42% for a guess from one resistivity for all. Without one paper's three Fe–Sn films, whose values are indirect, those are 27 and 39%. By a split made afterwards, the seven non-magnetic ones, all bulk glasses of Zr or Pd, give 9 and 15%, but are too few to judge by. The electrons' part has the resistivity's error. In five non-magnetic glasses the vibrations' part was 0.4 to 0.8 of what the measured total leaves after the Wiedemann–Franz law. Only room temperature was compared.", "cautions": ["Some of these results are doubtful; see the notes after them."], "total_at_300_k_w_per_m_k": 5.89, "electrons_part_at_300_k_w_per_m_k": 5.28, "their_lorenz_number_v2_per_k2": 2.43e-08, "vibrations_part_at_300_k_w_per_m_k": 0.6, "total_by_temperature_w_per_m_k": {"100 K": 2.27, "150 K": 3.21, "200 K": 4.11, "250 K": 5.0, "300 K": 5.89, "400 K": 7.68, "500 K": 9.51, "600 K": 11.4}, "notes_on_the_results": {"cautions": ["In cell 1, some interpolated modes away from Γ are imaginary, and are left out."]}}, "thermopower": {"method": "The same Kubo–Greenwood sums, in r²SCAN without spin, by our plane-wave PAW DFT code.", "known_error": "It isn't converged in the mesh or the broadening, and halving or doubling that flipped its sign in about a third of 270 alloys. In three papers' nine glasses, eight of them based on Ca or Ga, its sign was right, and its root-mean-square error was 4 µV/K, against 6 for guessing zero. It didn't follow their changes with composition.", "at_300_k_microvolt_per_k": 1.4, "its_standard_error_over_the_cells": 1.0, "at_other_broadenings_microvolt_per_k": {"0.05 eV": 0.1, "0.2 eV": 1.9}}, "density_of_states": {"method": "Our sums over the same levels, in r²SCAN without spin, by our plane-wave PAW DFT code, each broadened by exp(−x²/s²) with s = 0.15 eV, and counting both spins.", "known_error": "It wasn't checked against measurements. A measured Sommerfeld coefficient is larger than the bare one, by the electrons' coupling to vibrations and spins.", "at_the_fermi_level_per_ev_and_atom": 0.74, "bare_sommerfeld_coefficient_mj_per_k2_and_mole_of_atoms": 1.7, "by_depth_below_the_fermi_level_per_ev_and_atom": {"0.5 eV": 0.91, "1 eV": 1.06, "1.5 eV": 1.18, "2 eV": 1.28, "2.5 eV": 1.45, "3 eV": 1.6, "3.5 eV": 1.42, "4 eV": 0.9, "4.5 eV": 0.65, "5 eV": 0.8, "5.5 eV": 0.89, "6 eV": 0.4, "6.5 eV": 0.24, "7 eV": 0.11, "7.5 eV": 0.12, "8 eV": 0.1}}, "thermodynamics": {"method": "Our harmonic sums over the modes of cells 1 and 2, in r²SCAN without spin, by our plane-wave PAW DFT code, at constant volume and with no part for electrons or spins.", "known_error": "They weren't checked against measurements. They leave out anharmonicity, expansion, the glass transition and the configurational entropy.", "heat_capacity_j_per_g_k": {"100 K": 0.108, "150 K": 0.131, "200 K": 0.141, "250 K": 0.146, "300 K": 0.15, "400 K": 0.153, "500 K": 0.154, "600 K": 0.155}, "vibrational_entropy_at_300_k_j_per_k_and_mole_of_atoms": 36.5, "zero_point_energy_mev_per_atom": 27.6}, "run_times": ["r²SCAN ground state and Kubo–Greenwood sums in our DFT code, 6 runs (100 atoms): 294 to 333 s each on 16 vCPUs (AMD EPYC).", "r²SCAN relaxation, perturbation theory and Allen–Feldman sums in our DFT code, 2 runs (100 atoms): 891 to 935 s each on 16 vCPUs (AMD EPYC)."]}